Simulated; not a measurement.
{"property": "hyperfine couplings of a paramagnetic defect, as ESR and ENDOR would see them", "host": "silicon", "formula": "Si", "defect": "Al on a site of Si next to an interstitial O", "symbol": "Al_Si–O_i", "charge": 0, "spin_S": "1/2", "method": "Every coupling is calculated by DFT, and not measured, in the plane-wave PAW program VASP 6.6.1 (a patched build), with the tensors as in Szász, Hornos, Marsman and Gali (Phys. Rev. B 88, 075202). Each is under its method's name: the screened hybrid HSE06; DD-PBE0, an unscreened hybrid with a share of 1/ε∞ = 0.089 of exact exchange (with ε∞ from HSE06 in our DFT code); the meta-GGA r²SCAN; or the GGA PBEsol. With less exact exchange a trapped carrier tends to spread further. The cell has 216 sites, on r²SCAN's lattice from our DFT code, with the Γ point alone, a cutoff of 400 eV and the PAW files Al_GW, O and Si_GW. The starting structure and the spin came from an earlier search over sites, shapes and spins, in r²SCAN and HSE06 in our DFT code. HSE06 relaxed it at that spin, aiming at forces under 0.05 eV/Å. Each method was then made self-consistent at that one structure and spin, from HSE06's orbitals. To show the one k-point's error, which is probably smaller in the hybrids, PBEsol was also run on a 2×2×2 Monkhorst–Pack mesh. The contact term includes VASP's perturbative term for the core's polarisation at O, which VASP finds with a GGA's potential in every method. It leaves out the frozen core's polarisation at Al and Si. The calculation is scalar-relativistic, with no spin–orbit coupling, and so has no g shift and no orbital term. It has no vibrations either. Nuclear spins, moments and abundances are from EasySpin's table, after Stone (IAEA INDC(NDS)-0658 and 0650).", "lab_check": "For nuclei other than transition-metal guests' own, the method passed its check against 73 measured couplings of 45 centres: HSE06's median error in a coupling's size was 7%, with 65 within 30%. DD-PBE0's was 7%, r²SCAN's 10% and PBEsol's 19%. HSE06's median error in 16 measured quadrupole couplings' sizes was 8%, and 58 of 71 centres had the point group of their source's model. Signs weren't checked, and many of the measured values were read from abstracts or from others' tables. Another 8 measured centres have no finished calculation.", "known_error": "In tests in HSE06 on a few centres, the largest coupling of the atom with the most spin changed by up to 7% in a cell twice as large (5 centres, in SiC, AlN, Si₃N₄ and HfO₂), by up to 3% with a higher cutoff and finer grids (9 centres), and by under 1% when relaxed further (10). In the first two of those tests, weaker couplings changed by up to 11% and 6%. All of those were at the Γ point. For five more centres in smaller cells of InGaZnO₄, In₂O₃ and ZnO, three of them at a mean-value point, the higher cutoff and finer grids changed none by over 4%. In narrower gaps the spin reaches further, and the errors are larger: for Se⁺ in Si, in PBEsol, 512 sites on a mesh changed the nearest Si's coupling by about 20%, and a weaker one by over a factor of two. Each PAW file was tested on a few small radicals or free ions, against all-electron X2C in PySCF in the same functional, with the coupling's operator by our own code. Each isotope below has VASP's error in a for the worst test with s-like spin, and for the worst with pure p or d spin, whose a comes from polarisation alone, where there was such a test. Those errors are percentages of the all-electron HSE06 value, and a positive one lies on the side away from zero. With p or d spin, much of r²SCAN's and PBEsol's difference from HSE06 in a is this error in the core's treatment, so b and the atoms' spins compare the functionals more fairly. The field gradients weren't tested in that way. Quadrupole couplings of B, Zn, Ga, Ge and In may be somewhat off. Searching 61 defects again, with three times the random moves, found a lower state at 7 of their 183 stable charges (4%).", "definitions": "Couplings are for H = S·A·I, with the state's whole spin S, and include the sign of the isotope's magnetic moment. The isotropic part a is the contact term. The axial part b is half of the dipolar principal value of largest size, so an axial tensor has a + 2b along its axis and a − b across it. At g = 2, 28.0 MHz splits a line by 1 mT. Vzz is the electric field gradient's principal value of largest size, and η is |Vxx − Vyy|/|Vzz|. In the methods other than HSE06, b and Vzz are from the principal values whose axes lie nearest to HSE06's. An atom's spin is the net spin, in electrons, of all the space that is nearer to it than to any other atom, so a vacancy's is shared among its neighbours. The parts by angular momentum are those within its PAW sphere, which misses much of a diffuse orbital and can take in some of a neighbour's. Places are in Å from the defect's middle. They and the axes are in the Cartesian frame of the primitive cell below. A small v is a vacancy.", "notes": ["In the search this charge was never the lowest, at any Fermi level in the gap, so it would be seen only out of equilibrium, as after light or irradiation.", "In HSE06 13% of the net spin lies on the half of the cell's atoms that are furthest from the defect and from its main spins, so its couplings probably depend on the cell's size.", "In PBEsol on the mesh a level is partly filled, or a filled one lies above an empty one, so there the state isn't a gapped ground state at this spin.", "In PBEsol the largest coupling of the atom with the most spin differs between the one k-point and the mesh by 33% of the larger, so the other methods' values may be rough too.", "The quadrupole coupling of Al may be somewhat too small, through its PAW file."], "structure_in_HSE06": {"in_words": "One O lies between the sites, with 1 Si at 1.61 Å and 1 Al at 1.69 Å. One Al lies 0.44 Å from a 4-fold site of Si, with 1 O at 1.69 Å and 3 Si at 2.39 to 2.55 Å. Those two atoms are 1.69 Å apart.", "atoms_as_element_x_y_z_spin": ["O -0.34 0.35 -0.69 0.03", "Al 0.34 -0.35 0.69 0.13", "Si -1.42 1.41 -1.25 0.01", "Si -1.31 -1.62 1.88 0.03", "Si 1.62 1.29 1.87 0.03", "Si 1.66 -1.66 -1.05 0.29", "Si 0.07 2.74 -2.44 0.00", "Si -2.75 -0.08 -2.44 0.00"]}, "spin_on_all_atoms_by_element": {"HSE06": {"Al": 0.13, "O": 0.03, "Si": 0.84}, "DD-PBE0": {"Al": 0.1, "O": 0.02, "Si": 0.88}, "r²SCAN": {"Al": 0.09, "O": 0.02, "Si": 0.89}, "PBEsol": {"Al": 0.07, "O": 0.01, "Si": 0.92}, "PBEsol on the mesh": {"Al": 0.1, "O": 0.03, "Si": 0.88}}, "isotopes": {"²⁷Al": {"I": "5/2", "γ/2π_MHz/T": 11.103, "Q_barn": 0.1466, "natural_abundance_percent": 100.0, "tests_on_radicals": {"with s-like spin": {"all_electron_a_in_HSE06_MHz": 640, "VASP's_error_percent": {"HSE06": -1, "r²SCAN": -5, "PBEsol": 0}}, "with pure p spin": {"all_electron_a_in_HSE06_MHz": -118, "VASP's_error_percent": {"HSE06": 4, "r²SCAN": 11, "PBEsol": -4}}, "VASP's_error_in_b_in_HSE06_percent": 0}}, "¹⁷O": {"I": "5/2", "γ/2π_MHz/T": -5.774, "Q_barn": -0.0256, "natural_abundance_percent": 0.038, "tests_on_radicals": {"with s-like spin": {"all_electron_a_in_HSE06_MHz": -275, "VASP's_error_percent": {"HSE06": 3, "r²SCAN": 15, "PBEsol": 6}}, "with pure p spin": {"all_electron_a_in_HSE06_MHz": -58.8, "VASP's_error_percent": {"HSE06": 5, "r²SCAN": 69, "PBEsol": 19}}, "VASP's_error_in_b_in_HSE06_percent": 2}}, "²⁹Si": {"I": "1/2", "γ/2π_MHz/T": -8.465, "natural_abundance_percent": 4.6832, "tests_on_radicals": {"with s-like spin": {"all_electron_a_in_HSE06_MHz": -416, "VASP's_error_percent": {"HSE06": 1, "r²SCAN": -5, "PBEsol": 2}}, "with pure p spin": {"all_electron_a_in_HSE06_MHz": -145, "VASP's_error_percent": {"HSE06": 3, "r²SCAN": -15, "PBEsol": 8}}, "VASP's_error_in_b_in_HSE06_percent": -1}}}, "about_the_shells": "No symmetry was imposed on the runs. The approximate point group has those of the crystal's operations that keep the nearby atoms within 0.07 Å (0.2 Å in a flexible network, if its bonds match), and the main spins and their couplings within 15%, in HSE06 or on a mesh if one was run. Spins and tensors are averaged over it, since the supercell and its k-point often have less symmetry than the defect. Where they split like nuclei by more than that, the group found is too low. A shell is the nuclei of one element that lie about as far from the defect's middle and whose principal values match within about 5% of the largest, by symmetry or by chance. Its values are their mean, and its place, neighbours and axis are those of one of them. Only the defect's own atoms, those with the most spin and the most strongly coupled are given, and none that lies nearly as close to the defect's image in the next cell. The values are for one frozen structure, whose spin can be gathered on fewer atoms than ESR finds. A real centre that hops or tunnels between like distortions shows their average, and one on another of the host's sites may differ.", "approximate_point_group": "Cs", "shells": [{"nucleus": "²⁷Al", "count": 1, "role": "the defect's own", "place_Å": "0.34 -0.35 0.69", "from_the_nearest_atom_with_the_most_spin_Å": 2.55, "neighbours": "1 O at 1.69 Å and 3 Si at 2.39 to 2.55 Å", "spin_on_each_atom": {"HSE06": 0.127, "DD-PBE0": 0.096, "r²SCAN": 0.091, "PBEsol": 0.066, "PBEsol on the mesh": 0.095}, "spin_in_its_sphere_in_HSE06": {"s": -0.001, "p": 0.041, "d": 0.007}, "isotropic_a_MHz": {"HSE06": -15.0, "DD-PBE0": -7.05, "PBEsol": 3.2, "PBEsol on the mesh": 4.52}, "axial_b_MHz": {"HSE06": 17.6, "DD-PBE0": 13.3, "r²SCAN": 12.7, "PBEsol": 8.77, "PBEsol on the mesh": 12.2}, "principal_values_in_HSE06_MHz": [-33.1, -32.1, 20.3], "axis_of_b_in_HSE06": "-0.52 0.52 0.68", "quadrupole_coupling_eQVzz/h_MHz": {"HSE06": 15.4, "DD-PBE0": 13.3, "r²SCAN": 12.7, "PBEsol": 11.6, "PBEsol on the mesh": 12.9}, "η_in_HSE06": 0.11}, {"nucleus": "¹⁷O", "count": 1, "role": "the defect's own", "caution": "Some of these results are doubtful; see the notes after them.", "place_Å": "-0.34 0.35 -0.69", "from_the_nearest_atom_with_the_most_spin_Å": 2.86, "neighbours": "1 Si at 1.61 Å and 1 Al at 1.69 Å", "spin_on_each_atom": {"HSE06": 0.033, "DD-PBE0": 0.023, "r²SCAN": 0.022, "PBEsol": 0.013, "PBEsol on the mesh": 0.028}, "spin_in_its_sphere_in_HSE06": {"s": 0.003, "p": 0.023}, "isotropic_a_MHz": {"HSE06": -21.5, "DD-PBE0": -14.0, "r²SCAN": -16.6, "PBEsol": -7.79, "PBEsol on the mesh": -13.4}, "core's_part_of_a_in_HSE06_MHz": 3.5, "axial_b_MHz": {"HSE06": -4.52, "DD-PBE0": -2.99, "r²SCAN": -2.84, "PBEsol": -1.52, "PBEsol on the mesh": -3.66}, "principal_values_in_HSE06_MHz": [-30.5, -17.2, -16.8], "axis_of_b_in_HSE06": "0.64 -0.64 -0.42", "quadrupole_coupling_eQVzz/h_MHz": {"HSE06": -3.48, "DD-PBE0": -3.27, "r²SCAN": -3.16, "PBEsol": -3.0, "PBEsol on the mesh": -3.11}, "η_in_HSE06": 0.54, "notes_on_the_results": {"caution": ["Between the one k-point and the mesh, PBEsol differs by over a third in this shell's largest hyperfine coupling, so every method is rough there."]}}, {"nucleus": "²⁹Si", "count": 1, "role": "the one with the most spin in HSE06", "place_Å": "1.66 -1.66 -1.05", "neighbours": "3 Si at 2.31 to 2.34 Å and 1 Al at 2.55 Å", "spin_on_each_atom": {"HSE06": 0.29, "DD-PBE0": 0.208, "r²SCAN": 0.206, "PBEsol": 0.132, "PBEsol on the mesh": 0.192}, "spin_in_its_sphere_in_HSE06": {"s": 0.007, "p": 0.12, "d": 0.004}, "isotropic_a_MHz": {"HSE06": -44.0, "DD-PBE0": -28.2, "r²SCAN": -46.7}, "axial_b_MHz": {"HSE06": -39.2, "DD-PBE0": -28.3, "r²SCAN": -27.7, "PBEsol": -17.8, "PBEsol on the mesh": -25.7}, "principal_values_in_HSE06_MHz": [-122, -5.36, -4.17], "axis_of_b_in_HSE06": "0.58 -0.58 -0.56"}, {"nucleus": "²⁹Si", "count": 1, "place_Å": "4.23 -4.24 -0.96", "from_the_nearest_atom_with_the_most_spin_Å": 3.64, "neighbours": "4 Si at 2.35 to 2.36 Å", "spin_on_each_atom": {"HSE06": 0.051, "DD-PBE0": 0.043, "r²SCAN": 0.042, "PBEsol": 0.032, "PBEsol on the mesh": 0.043}, "spin_in_its_sphere_in_HSE06": {"s": 0.003, "p": 0.021, "d": 0.002}, "isotropic_a_MHz": {"HSE06": -20.4, "DD-PBE0": -15.0, "r²SCAN": -19.6, "PBEsol": -12.0, "PBEsol on the mesh": -16.9}, "axial_b_MHz": {"HSE06": -7.4, "DD-PBE0": -6.11, "r²SCAN": -6.05, "PBEsol": -4.43, "PBEsol on the mesh": -5.89}, "principal_values_in_HSE06_MHz": [-35.2, -13.5, -12.6], "axis_of_b_in_HSE06": "0.59 -0.59 -0.55"}, {"nucleus": "²⁹Si", "count": 2, "place_Å": "-1.31 -1.62 1.88", "from_the_nearest_atom_with_the_most_spin_Å": 4.17, "neighbours": "3 Si at 2.32 to 2.35 Å and 1 Al at 2.39 Å", "spin_on_each_atom": {"HSE06": 0.032, "DD-PBE0": 0.027, "r²SCAN": 0.026, "PBEsol": 0.021, "PBEsol on the mesh": 0.027}, "spin_in_its_sphere_in_HSE06": {"s": 0.001, "p": 0.013, "d": 0.001}, "isotropic_a_MHz": {"HSE06": -7.25, "DD-PBE0": -4.25, "r²SCAN": -7.63, "PBEsol": -3.47, "PBEsol on the mesh": -6.26}, "axial_b_MHz": {"HSE06": -4.65, "DD-PBE0": -3.93, "r²SCAN": -3.81, "PBEsol": -2.92, "PBEsol on the mesh": -3.5}, "principal_values_in_HSE06_MHz": [-16.6, -2.9, -2.28], "axis_of_b_in_HSE06": "-0.66 -0.26 0.70"}, {"nucleus": "²⁹Si", "count": 2, "place_Å": "4.19 -1.47 -3.69", "from_the_nearest_atom_with_the_most_spin_Å": 3.66, "neighbours": "4 Si at 2.36 to 2.37 Å", "spin_on_each_atom": {"HSE06": 0.025, "DD-PBE0": 0.022, "r²SCAN": 0.022, "PBEsol": 0.018, "PBEsol on the mesh": 0.022}, "spin_in_its_sphere_in_HSE06": {"s": 0.001, "p": 0.011, "d": 0.001}, "isotropic_a_MHz": {"HSE06": -7.69, "DD-PBE0": -5.21, "r²SCAN": -8.41, "PBEsol": -4.12, "PBEsol on the mesh": -6.68}, "axial_b_MHz": {"HSE06": -3.79, "DD-PBE0": -3.38, "r²SCAN": -3.34, "PBEsol": -2.62, "PBEsol on the mesh": -2.91}, "principal_values_in_HSE06_MHz": [-15.3, -4.09, -3.71], "axis_of_b_in_HSE06": "-0.61 0.50 0.61"}, {"nucleus": "²⁹Si", "count": 1, "place_Å": "5.58 -5.59 0.41", "from_the_nearest_atom_with_the_most_spin_Å": 5.74, "neighbours": "4 Si at 2.35 to 2.36 Å", "spin_on_each_atom": {"HSE06": 0.019, "DD-PBE0": 0.015, "r²SCAN": 0.015, "PBEsol": 0.012, "PBEsol on the mesh": 0.017}, "spin_in_its_sphere_in_HSE06": {"s": 0.001, "p": 0.007, "d": 0.001}, "isotropic_a_MHz": {"HSE06": -9.39, "DD-PBE0": -7.17, "r²SCAN": -8.3, "PBEsol": -6.06, "PBEsol on the mesh": -7.69}, "axial_b_MHz": {"HSE06": -2.48, "DD-PBE0": -1.97, "r²SCAN": -1.93, "PBEsol": -1.4, "PBEsol on the mesh": -2.14}, "principal_values_in_HSE06_MHz": [-14.3, -7.26, -6.57], "axis_of_b_in_HSE06": "0.65 -0.65 0.38"}, {"nucleus": "²⁹Si", "count": 1, "caution": "Some of these results are doubtful; see the notes after them.", "place_Å": "2.90 -2.91 0.46", "from_the_nearest_atom_with_the_most_spin_Å": 2.31, "neighbours": "4 Si at 2.31 to 2.36 Å", "spin_on_each_atom": {"HSE06": 0.041, "DD-PBE0": 0.034, "r²SCAN": 0.03, "PBEsol": 0.025, "PBEsol on the mesh": 0.037}, "spin_in_its_sphere_in_HSE06": {"s": 0.001, "p": 0.013, "d": 0.005}, "isotropic_a_MHz": {"HSE06": -2.9, "DD-PBE0": -2.4, "r²SCAN": -5.11, "PBEsol": -2.77, "PBEsol on the mesh": -6.39}, "axial_b_MHz": {"HSE06": -5.28, "DD-PBE0": -4.11, "r²SCAN": -4.01, "PBEsol": -2.79, "PBEsol on the mesh": -4.2}, "principal_values_in_HSE06_MHz": [-13.5, 3.23, 1.54], "axis_of_b_in_HSE06": "0.70 -0.70 0.08", "notes_on_the_results": {"caution": ["Between the one k-point and the mesh, PBEsol differs by over a third in this shell's largest hyperfine coupling, so every method is rough there."]}}], "agreement_between_methods": {"about": "Each is against HSE06. The overlap is 1 − Σ|s − s′|/Σ(|s| + |s′|) over all atoms, and is 1 where their spins are the same. The counts and the mean are over the shells above that have a principal value of 5 MHz or more in HSE06, and the mean is of the changes' sizes, in the principal value whose axis lies nearest to that of HSE06's largest.", "DD-PBE0": {"overlap_of_the_atoms'_spins": 0.84, "shells_with_the_same_sign_of_a": "8 of 8", "same_strongest_shell": true, "mean_change_in_the_largest_principal_value_percent": 27}, "r²SCAN": {"overlap_of_the_atoms'_spins": 0.82, "shells_with_the_same_sign_of_a": "7 of 8", "same_strongest_shell": true, "mean_change_in_the_largest_principal_value_percent": 18}, "PBEsol": {"overlap_of_the_atoms'_spins": 0.67, "shells_with_the_same_sign_of_a": "7 of 8", "same_strongest_shell": true, "mean_change_in_the_largest_principal_value_percent": 50}}, "host_crystal": {"space_group": "Fd-3m", "primitive_cell_Å": ["0.0000 2.7221 -2.7221", "-2.7221 -2.7221 0.0000", "0.0000 2.7221 2.7221"], "supercell_matrix": [[-3, -6, -3], [-3, 0, 3], [-3, 0, -3]], "nearest_image_Å": 16.3}, "run_times": ["a rough start in PBEsol or PBEsol+U, an HSE06 relaxation, and the couplings in HSE06 and then in the three other methods, and in PBEsol on a mesh, in VASP (217 atoms): 8,839 s on 32 vCPUs (AMD EPYC)."]}